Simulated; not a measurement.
{"formula": "Rb2YMg3F12", "space_group": "R-3m", "property": "magnetic ground state among collinear orders", "method": {"name": "r²SCAN", "program": "dft", "known_error": "On oxides and halides that come out as metals without a U in our tests, it told rightly whether a magnet has a net moment or is an antiferromagnet in 25 of 44, and gave moments to 32 of 38 that have no magnetic order. Its competing phases and elements may have used any of our builds. Put on one zero, their energies agreed within 0.13 meV per atom in nine of ten, but about one magnetic run in fifty ended in another state."}, "notes": ["The moments are spins alone, and a site's is that within a sphere whose radius is about 0.4 of its atom's shortest bond.", "A label such as F1 counts that element's sites, in the structure's order.", "r²SCAN can give a metal moments that are too large, or that the real one lacks, and can choose the wrong order."], "caution": "Some of these results are doubtful; see the notes after them.", "values": {"magnetic_order": "ferromagnetic", "kind_of_order_is_decided_in_this_method": false, "net_moment_μB_per_formula_unit": 1.0, "magnetisation_T": 0.04, "site_moments_μB": {"F1": 0.14}, "spin_polarisation_at_fermi_level_percent": -100, "whole_band_gap_of_the_insulating_spin_eV": 7.49, "list_of_orders": [{"order": "parallel spins", "energy_meV_per_magnetic_atom": 0}, {"order": "no moments", "energy_meV_per_magnetic_atom": 19.0}]}, "structure": {"cell": {"a": 7.402, "c": 18.385}, "sites": [["Rb", "6c", 0, 0, 0.3823], ["Y", "3a", 0, 0, 0], ["Mg", "9d", 0.5, 0, 0.5], ["F", "18h", 0.1277, 0.8723, 0.1788], ["F", "18h", 0.1461, 0.8539, 0.9402]], "relaxed_in": "r²SCAN", "starting_structure": "a calculated one from the Alexandria database"}, "ground_state": {"method": "r²SCAN", "program": "dft", "energy_above_hull_meV_per_atom": 98}, "notes_on_the_results": {"notes": ["By their coarse meshes of k-points, the list's energies can be several meV off.", "The polarisation is averaged over about 0.1 eV, and is negative since it favours the minority spin.", "The magnetic order is undecided, since a rougher run with opposed spins, which are slight within the atomic spheres, ended near or below parallel spins and wasn't followed up. The values are for the lowest of the other states.", "No state is clearly lower than this one, of those found from seven collinear starts. The list's distances and energies, per magnetic atom, are from rougher runs with fewer k-points, on the structure relaxed from parallel spins. With the full k-points, and relaxed only where that promised a gain, the best other state lies 19.0 meV per magnetic atom higher. One rougher run, whose opposed spins are slight within the atomic spheres, ended 0.4 meV per magnetic atom above parallel spins, and isn't counted among the other states. So parallel spins may lead by less or not at all. The atoms that count as magnetic here are half of the F.", "The ground state's Fermi level lies about 0.1 eV below a gap of about 7.2 eV, with 1 hole between them for every 18 atoms. It is a half-metal, with its gap in the majority spin. The crystal's carriers and moments are those of holes in its anions' p bands. A functional without exact exchange spreads such holes too far, and so can a hybrid on the same symmetric structure. A real crystal would probably trap them, on single anions or in bonds between two, and not be a magnetic metal."]}}